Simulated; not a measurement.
{"formula": "MgCd4Te5", "space_group": "I-4m2", "property": "quasiparticle band gap", "method": {"name": "G₀W₀ from r²SCAN, without phonons or spin–orbit coupling, but for the values that name the coupling", "program": "dft", "known_error": "In our tests on 16 semiconductors with heavy atoms, none an oxide, G₀W₀ from r²SCAN missed the measured band gap by 0.2 eV on average without spin–orbit coupling, and by 0.13 with it."}, "notes": ["For the gap with spin–orbit coupling, each band edge is moved as the coupling moves it in r²SCAN.", "The DFT code gives the quasiparticle levels, and our own scripts extrapolate them in plane waves and k-points and interpolate them onto a denser mesh of k-points."], "values": {"band_gap_eV": 2.13, "gap_type": "direct", "valence_top_at": "Γ", "conduction_bottom_at": "Γ", "least_direct_gap_eV": 2.13, "numerical_error_eV": 0.06, "quasiparticle_weight_at_valence_top": 0.78, "quasiparticle_weight_at_conduction_bottom": 0.8, "gap_between_the_same_states_in_r²SCAN_eV": 1.52, "gap_between_the_same_states_with_bare_exchange_eV": 6.8, "band_gap_with_spin_orbit_eV": 1.87, "least_direct_gap_with_spin_orbit_eV": 1.87}, "structure": {"cell": {"a": 4.602, "c": 32.477}, "sites": [["Mg", "2a", 0, 0, 0], ["Cd", "4e", 0, 0, 0.1997], ["Cd", "4e", 0, 0, 0.4009], ["Te", "2c", 0, 0.5, 0.25], ["Te", "4f", 0, 0.5, 0.0484], ["Te", "4f", 0, 0.5, 0.6494]], "relaxed_in": "r²SCAN+rVV10", "starting_structure": "a calculated one, made by putting other elements into a structure from the Materials Project or the Crystallography Open Database and relaxing it with the learned potential PET-OMat"}, "ground_state": {"method": "r²SCAN+rVV10", "program": "dft", "energy_above_hull_meV_per_atom": 1, "band_gap_eV": 1.47, "band_gap_with_spin_orbit_eV": 1.22, "magnetic_order": "none"}, "notes_on_the_results": {"notes": ["G₀W₀ starts from r²SCAN without rVV10, whose gap on this structure is 1.52 eV.", "On 50 k-points, with the screening and the empty bands cut off at 100 eV, G₀W₀'s gap is an unconverged 2.05 eV. Extrapolating the mesh, from 25 and 50 points, changes that by +0.02 eV. Extrapolating the basis, by runs with harder PAW files and cutoffs of up to 260 eV on a coarser mesh, and by a remainder that is fitted to higher cutoffs in small cells, changes it by +0.05 eV. The numerical error is about ±0.06 eV, mostly from the basis."]}, "run_times": {"this_property": ["G₀W₀@r²SCAN quasiparticle energies with their ground state, 3 runs (10 atoms): from 37 s (2×2×2 k-mesh, 1,740 bands, 165 eV screening cutoff) to 69 s (50 k-points, 866 bands, 100 eV screening cutoff) on 16 vCPUs (AMD EPYC), summing to 2.5 min.", "G₀W₀@r²SCAN quasiparticle energies with their ground state, 2 runs (10 atoms, 2×2×2 k-mesh): 33 s (866 bands, 100 eV screening cutoff) and 63 s (925 bands, 105 eV screening cutoff) on 4 vCPUs (AMD EPYC).", "G₀W₀@r²SCAN quasiparticle energies with their ground state (10 atoms, 2×2×2 k-mesh, 3,359 bands, 260 eV screening cutoff): 99 s on 60 vCPUs (Intel Xeon).", "r²SCAN+rVV10 single point with band energies (10 atoms, 25 k-points, bands at 10 k-points): 15 s on 4 vCPUs (AMD EPYC).", "r²SCAN single point, 2 runs (10 atoms): 7 s (25 k-points) and 15 s (128 k-points) on 4 vCPUs (Intel Xeon Platinum 8488C).", "r²SCAN single point with band energies, 2 runs (10 atoms, 25 k-points): 10 s (bands at 3 k-points) and 24 s (bands at 49 k-points) on 4 vCPUs.", "r²SCAN+SOC single point with band energies (10 atoms, 25 k-points, with a search for the band edges over many further k-points): 16 s on 16 vCPUs (AMD EPYC).", "Together these used 2.6 vCPU-hours."]}}